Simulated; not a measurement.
{"formula": "Ca3NiTiO6", "space_group": "R-3c", "property": "lattice thermal conductivity", "of": {"temperature_K": 600}, "method": {"name": "the phonons' Boltzmann equation with three-phonon, four-phonon and isotope scattering but none by spins, and wave-like tunnelling between branches, on forces from r²SCAN+U", "program": "The DFT code, phono3py 4.13 and FourPhonon 1.3, with our own scripts for the force constants", "known_error": "In our tests near 300 K, some in PBEsol, crystals that were too anharmonic for this method or had imaginary modes came out at 0.3 to 4 times the measured value."}, "notes": ["The crystal is taken as perfectly ordered, and any mixing of its elements on one kind of site, as in a solid solution, would usually lower the conductivity, and greatly if their masses differ widely.", "The forces are those of the ferromagnetic state that was calculated, at 0 K. Heat that the spins carry is left out, and so is their scattering of phonons. That scattering would lower the lattice's part, above all where the spins are disordered. In our test at 300 K, MnF₂, MnO and MnTe, and NiO and Fe₂O₃ with a U, came out at 0.7 to 1.4 times their measured conductivities, but Cr₂O₃ at 3.4 times.", "Wavevectors q are in the reciprocal axes of the conventional cell.", "The remaining notes are on the crystal's structure and ground state.", "In our tests on oxides of divalent Mn or Ni, the gap in r²SCAN with a U was mostly too narrow, by up to 1.8 eV.", "r²SCAN+U can choose the wrong magnetic order, or give one to a crystal that really has none."], "caution": "Some of these results are doubtful; see the notes after them.", "values": {"conductivity_W_per_m_K": null}, "structure": {"cell": {"a": 9.265, "c": 10.594}, "sites": [["Ca", "18e", 0.3568, 0, 0.25], ["Ni", "6a", 0, 0, 0.25], ["Ti", "6b", 0, 0, 0], ["O", "36f", 0.0315, 0.1827, 0.3897]], "relaxed_in": "r²SCAN+U (U = 2.4 eV on Ni and 1.4 eV on Ti)", "starting_structure": "a calculated one from the Materials Project"}, "ground_state": {"method": "r²SCAN+U", "program": "dft", "energy_above_hull_meV_per_atom": 68, "magnetic_order": "ferromagnetic", "kind_of_order_is_decided_in_this_method": false}, "notes_on_the_results": {"notes": ["The conductivity isn't settled, since at 600 K the calculated widths of its phonons are on average 13.1% of their frequencies, and we trust this perturbation theory only up to 8%. The fitted force constants give no imaginary phonon.", "The solution itself came to 1.77 W/(m K), as a mean over directions. That and the figures below may be far off, and count as no values. In our tests, crystals that were too anharmonic mostly came out at 0.4 to 0.9 times their measured conductivities, but CuI at 4 times. The force constants were fitted to the forces in 64 randomly displaced supercells, with Born charges found by perturbation theory with PBEsol+U, on the crystal as relaxed in that, with a U of 6.2 eV on Ni.", "By direction, the solution came to 1.55 W/(m K) in the plane of a and b, and 2.23 along c.", "The heat capacity is 3.27 MJ/(m³ K). In displacements as large as classical thermal motion's, the cubic forces are 21% of the harmonic ones. The strongest bonds set that figure, which says little of a loosely held atom. Over all the modes, most of which carry little heat, the phonons' widths are on average 13.1% of their frequencies. Four-phonon collisions make 15% of the scattering of those that carry the heat.", "Half of the heat is carried by phonons below 70 cm⁻¹, and nine tenths below 290, in a spectrum that reaches 712. Half is carried by free paths of over 4.9 nm, in modes that hold 0.45% of the heat capacity. Half is carried by phonons that are faster than 3.6 km/s, and half by those that live longer than 1.4 ps. These medians follow whichever modes still carry the heat, so more scattering can raise them.", "By frequency, in steps of 100 cm⁻¹ from zero, the shares of the heat are 67, 16, 8, 3, 2 and 3%, with 2% above 600. By branch, counted from the lowest at each wavevector, the first 6 carry 21, 29, 20, 1, 1 and 1%, and the other 60 together 27%.", "These are the 8 modes with the largest shares of the heat on this mesh of 375 wavevectors, each with its number of equivalent wavevectors, its frequency, speed and lifetime, and their joint share: branch 2 at q = (1/5, 0, 1/5), ×6, 48 cm⁻¹, 4.6 km/s, 5.3 ps, 5.8%; branch 3 at q = (1/5, 0, 0), ×6, 57 cm⁻¹, 6.3 km/s, 2.2 ps, 5.5%; branch 3 at q = (0, 0, 1/5), ×2, 53 cm⁻¹, 8.3 km/s, 4.5 ps, 5.2%; branch 2 at q = (1/5, 0, 0), ×6, 32 cm⁻¹, 3.9 km/s, 5.0 ps, 4.9%; branch 2 at q = (0, 1/5, 1/5), ×6, 48 cm⁻¹, 4.4 km/s, 4.0 ps, 3.9%; branch 3 at q = (1/5, 0, 1/5), ×6, 74 cm⁻¹, 6.4 km/s, 1.4 ps, 3.0%; branch 3 at q = (0, 1/5, 1/5), ×6, 70 cm⁻¹, 6.4 km/s, 1.4 ps, 3.0%; branch 1 at q = (1/5, 0, 0), ×6, 32 cm⁻¹, 3.7 km/s, 3.4 ps, 3.0%. The modes nearest Γ also stand for the longer waves that the mesh misses, so their shares, and those of the lowest frequencies, depend on the mesh.", "It would be 9% higher without four-phonon scattering, the same with one isotope of each element, and the same by relaxation times. Tunnelling between modes gives 57% of it, or 1.0 W/(m K), which is left out of the shares of the heat above. Our own correction for the longest sound waves, which phono3py's mesh samples poorly, gives 7% of the conductivity. In grains of 100 nm, whose walls scatter every phonon, it is 1.70 W/(m K), or 96% as much. That includes 1.0 W/(m K) of tunnelling, which was calculated again with the walls' scattering added to the modes' widths. Of the heat in those grains, tunnelling aside, half is carried below 73 cm⁻¹ and nine tenths below 307, and the lowest three branches carry 67%. With tunnelling, the conductivity within such a grain is 1.49 W/(m K) along a, 1.49 along b and 2.11 along c. Tunnelling isn't calculated again for the mean values without four-phonon scattering and with one isotope of each element, but is held at 1.0 W/(m K).", "By the fitted force constants, the lowest optical mode at Γ is 99 cm⁻¹, with 44% of its kinetic energy on Ca, 22% on O, 21% on Ni and 13% on Ti; and the lowest mode of the waves that double the cell, at q = (0, 1/2, 1), is 82 cm⁻¹, moving the atoms mostly along c, with 50% of its kinetic energy on Ni, 29% on Ti and 14% on O. A mode can be low because its atoms are heavy, so these shares needn't show which atom is held most loosely.", "At 600 K its phonons are strongly damped. Heat then also shifts their frequencies, which is left out, and can change the value by a third or more.", "A separate calculation of its harmonic spectrum, by frozen waves, found no imaginary mode at its own wavevectors.", "The remaining notes are on the crystal's structure and ground state.", "The magnetic order is undecided, since the lowest states are too close to rank with confidence."]}, "run_times": {"this_property": ["Drawing of randomly displaced supercells: 2 s on 4 vCPUs (AMD EPYC).", "r²SCAN+U single point, 68 runs (spin-polarised): from 16 s (66 atoms, 4 k-points) to 1.7 min (110 atoms, 2×2×2 k-mesh) on 16 vCPUs, summing to 48 min.", "PBEsol+U single point, 9 runs (22 atoms, spin-polarised): from 16 s to 2.3 min (both of those: 54 k-points) on 4 vCPUs, summing to 9.0 min.", "PBEsol+U search for the lowest filling of the orbitals, 2 runs (22 atoms, 3×3×3 k-mesh, spin-polarised, light settings): 26 s to 1.9 min each on 4 vCPUs (Intel Xeon).", "PBEsol+U relaxation (22 atoms, 54 k-points, spin-polarised, 6 steps): 18 s on 16 vCPUs (AMD EPYC).", "PBEsol+U single point with band energies, 4 runs (22 atoms, 175 k-points, spin-polarised): from 13 s (bands at 19 k-points) to 19 s (bands at 25 k-points) on 16 vCPUs (AMD EPYC), summing to 67 s.", "PBEsol+U DFPT permittivity and Born charges with their ground state (22 atoms, 54 k-points, further k-points of its own for the field's response, spin-polarised): 52 s on 16 vCPUs (AMD EPYC).", "phono3py and FourPhonon, phonon Boltzmann transport with three-phonon scattering and randomly sampled four-phonon processes, after a fit of force constants to given forces (22 atoms, 375 three-phonon q-points): 5.0 min on 16 vCPUs (AMD EPYC).", "Together these used 16 vCPU-hours."]}}